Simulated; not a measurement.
{"formula": "VCrCoGa", "space_group": "F-43m", "property": "magnetocrystalline anisotropy and orbital moments", "method": {"name": "r²SCAN with spin–orbit coupling, by second variation with a local stand-in for r²SCAN's exchange–correlation kernel in the spins' response", "program": "dft", "known_error": "We haven't tested its orbital moments against measurements."}, "notes": ["Orbital moments are means over a site's atoms, within atomic spheres, in second variation, and positive where parallel to the atom's spin.", "The finest k-mesh has 729 points, with 41 empty bands and a smearing of 0.1 eV.", "The remaining notes are on the crystal's structure and ground state.", "r²SCAN puts the magnetic metals Cr, Fe and Co too low in energy beside many of their compounds, so one that has been made can seem unstable, most of all where that element is among its competing phases.", "r²SCAN can give a metal moments that are too large, or that the real one lacks, and can choose the wrong order."], "structure": {"cell": {"a": 5.831}, "sites": [["V", "4a", 0, 0, 0], ["Cr", "4c", 0.25, 0.25, 0.25], ["Co", "4d", 0.75, 0.75, 0.75], ["Ga", "4b", 0.5, 0.5, 0.5]], "relaxed_in": "r²SCAN", "starting_structure": "a calculated one from the Open Quantum Materials Database"}, "values": {"anisotropy_constant_MJ_per_m3": null, "spin_magnetisation_T": 0.23, "orbital_moments_μB": {"spins along a": {"Co": -0.028}}}, "ground_state": {"method": "r²SCAN", "program": "dft", "energy_above_hull_meV_per_atom": 130, "magnetic_order": "ferrimagnetic"}, "notes_on_the_results": {"notes": ["In the calculated order, spins are opposed in all of the Cr–V pairs at 2.52 Å. The real crystal's pattern can be another.", "Spin–orbit coupling is added to the collinear state by second variation. In r²SCAN the spin moments within atomic spheres are V −1.17, Cr 2.15, Co −0.06 μB.", "The crystal and its order are cubic, so to second order in the coupling no direction is favoured. The fourth-order constant that is left isn't calculated. In a metal it is usually some hundredths of a MJ/m³, but can be much more where an atom has a large orbital moment."]}, "run_times": {"this_property": ["r²SCAN single point with force-theorem magnetic anisotropy (4 atoms, 9×9×9 k-mesh, spin-polarised): 81 s on 4 vCPUs (Intel Xeon)."]}}